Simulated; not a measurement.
{"material": "A free film of monoclinic (P2₁/c) Hf0.5Zr0.5O2 with (011) faces, 8 layers of cations thick, at its crystal's own lattice, with 3 × (NH3 taken up) on each face of the cell", "series": ["A free film of monoclinic (P2₁/c) Hf0.5Zr0.5O2 with (011) faces, 8 layers of cations thick, at its crystal's own lattice, with both faces ended alike. What changes is the ending.", "A free film of a compound in the phase monoclinic (P2₁/c) with (011) faces, 8 layers of cations thick, at its crystal's own lattice, with 3 × (NH3 taken up) on each face of the cell. What changes is the compound.", "A free film of monoclinic (P2₁/c) Hf0.5Zr0.5O2 with (011) faces, 8 layers of cations thick, at its crystal's own lattice, with n × (NH3 taken up) on each face of the cell. What changes is the number n.", "A free film of Hf0.5Zr0.5O2 with faces that come from the fluorite cube's {110}, 8 layers of cations thick, at its crystal's own lattice, with 3 × (NH3 taken up) on each face of the cell. What changes is the phase and its face."], "method": "Plane-wave PAW DFT in VASP 6.6.1, with static nuclei and a 600 eV cutoff, on a neutral periodic film of Zr8Hf8O32H18N6 with 14 Å of vacuum and a dipole correction. It was cut from the crystal's r²SCAN+rVV10 structure (indexed on a cell of 5.107, 5.209 and 5.268 Å at 90.0°, 99.2° and 90.0°), with a face of 5.107 × 7.409 Å at 83.5°. Hf and Zr fill alternate planes, which cross the film. Energies are on a 3×1 k-mesh that is shifted off Γ. Levels are on a 2×2 one with Γ, which can miss a band's edge, and so are HSE06's energies, as differences from r²SCAN+rVV10's. One-shot HSE06 is HSE06's energy and levels on r²SCAN+rVV10's orbitals, without self-consistency. There is no vibrational energy, substrate or electrode. The learned potential PET-MAD, with an electrostatic term of ours, relaxed 1446 arrangements of a face on 1 cut of the crystal, with the inside held, and then 48 whole films. It also relaxed 1 start made from the forms that like films take at another thickness or strain, in a smaller cell or in a like compound, or from its own with Hf and Zr exchanged. With steps from PET-MAD, r²SCAN+rVV10 relaxed 3 structures, and this is the lowest that keeps the phase. The others ended +0.02 and +0.02 eV from it. No larger cell was searched, and no other phase unless this film or a like one fell into it. Every atom was free, with no symmetry. The other functionals' values are single points on that structure and on its crystal's. By our own marks, a film keeps its phase if at most a twentieth of its middle layers' bonds break, as few are new, and as vectors they lie within 0.42 Å of the crystal's on average. A bond that moves by over 1.2 Å counts as broken.", "known_errors": ["r²SCAN+rVV10's adsorption energies of water, with no vibrations, against 10 heats measured on oxides' powders: 39% off on average (our mark is 25%), and 10 are too large in size; the changes between them are 59% off (mark 50%), and 26 of 33 go the right way. This missed our marks.", "r²SCAN+rVV10's adsorption energies of water and ammonia, with no vibrations, against 6 from thermal desorption off single faces of TiO2 and MgO: 24% off on average (our mark is 25%), and 5 are too large in size; the changes between them are 40% off (mark 50%), and 6 of 6 go the right way. This met our marks.", "r²SCAN+rVV10's surface energies with water, against 7 measured on powders: 62% off on average (our mark is 25%), and 0 are too large in size; the changes between them are 92% off (mark 50%), and 13 of 17 go the right way. This missed our marks.", "The crystals' ionisation energies in HSE06, one-shot or self-consistent, against 9 from photoemission on oxides and GaN: 7% off on average (our mark is 10%), and 3 are too large in size; the changes between them are 71% off (mark 50%), and 24 of 27 go the right way. This missed our marks.", "A search with twice the effort, from another seed, found a lower form, by over 0.02 J/m², in 3 of 34 films with an ending or moved ions that keep their phase. The largest gain was 0.09 J/m², or 8% of their mean surface energy.", "The records give the forms so found, but a film with no such start may have missed as much.", "With hydrogen on the faces, the levels depend on which of several nearly tied arrangements is lowest. In 33 of our first 94 watered films with several forms, those within 0.1 eV of each other differed by over 0.5 eV in the vacuum's step, and by up to 1.9 eV, or 30% of an ionisation energy.", "In PBEsol, Quantum ESPRESSO's energies for each area differ from VASP's by 1.1% on average, in 82 of our bare films.", "On average over the 306 of our bare Hf0.5Zr0.5O2 films that had both, one-shot HSE06 differs from self-consistent HSE06 by 0.2% in the energy for each area, +0.05 eV (+0.6%) in the ionisation energy and +0.13 eV (+2.4%) in the gap."], "thickness_at_the_crystal's_density_nm": 1.47, "r²SCAN+rVV10_phase": "Of the 78 bonds that its middle has as cut, it has broken 0, and it has made 0 new. As vectors they lie 0.05 Å from the crystal's. The coordination there is 6.7. So it keeps its phase.", "energies": {"about": "The film's energy over that of its crystal and the gases, for the area of its two faces, so it's their mean. The cell takes up 6 NH3, as free molecules at 0 K.", "surface_energy_J_per_m2": {"r²SCAN+rVV10": 0.331, "r²SCAN": 0.327, "PBEsol": 0.242, "LDA": -0.013, "one-shot HSE06": 0.413, "spread_as_percent_of_the_main_value": 129}, "the_compound's_usual_phase": "monoclinic (P2₁/c)", "the_film's_energy_over_that_phase's_crystal_and_the_gases_meV_per_cation": {"r²SCAN+rVV10": 97.2, "r²SCAN": 95.9, "PBEsol": 71.1, "LDA": -3.7, "one-shot HSE06": 121.1}, "coverage": "7.98 × (NH3 taken up) per nm²", "energy_of_the_change_from_the_bare_film_eV": {"for": "each (NH3 taken up)", "r²SCAN+rVV10": -1.218, "r²SCAN": -1.047, "PBEsol": -1.03, "LDA": -1.384, "one-shot HSE06": -0.887, "methods_agree_on_the_sign": "yes"}}, "r²SCAN+rVV10_stress": {"about": "The film's stress beyond its crystal's, as the mean of its two faces. It's positive where a face would shrink, and x is along the cell's first axis.", "surface_stress_N_per_m": {"xx": -0.95, "yy": 0.88, "xy": 0.37}}, "levels_eV": {"the_top's_vacuum_over_the_bottom's": {"r²SCAN+rVV10": 0.07, "r²SCAN": 0.07, "PBEsol": 0.09, "LDA": 0.11}, "about_the_edges": "Against the vacuum beside each face. The film's own edges are its last filled and first empty levels, wherever in the film they lie. The crystal's edges are those of the bulk, placed by the mean potential at the middle layers' cations, so they leave out surface states and confinement.", "the_film's_own_edges": {"r²SCAN+rVV10": {"top": {"ionisation_energy": 4.27, "electron_affinity": 0.76}, "bottom": {"ionisation_energy": 4.21, "electron_affinity": 0.7}, "gap": 3.51}, "one-shot HSE06": {"top": {"ionisation_energy": 4.96, "electron_affinity": 0.79}, "bottom": {"ionisation_energy": 4.89, "electron_affinity": 0.72}, "gap": 4.17}}, "the_crystal's_edges": {"r²SCAN+rVV10": {"top": {"ionisation_energy": 4.45, "electron_affinity": 0.19}, "bottom": {"ionisation_energy": 4.39, "electron_affinity": 0.12}, "gap": 4.27}, "one-shot HSE06": {"top": {"ionisation_energy": 5.18, "electron_affinity": -0.26}, "bottom": {"ionisation_energy": 5.12, "electron_affinity": -0.33}, "gap": 5.45}}, "change_in_the_crystal's_ionisation_energy_from_the_bare_film_as_the_faces'_mean": {"r²SCAN+rVV10": -1.89, "one-shot HSE06": -1.89, "methods_agree_on_the_sign": "yes"}}, "r²SCAN+rVV10_structure": {"about": "Coordinations are Hoppe's effective ones, with their weighted bond lengths. An anion's charge is Bader's, with its hydrogens'. A face's anions are those down to 1.2 Å under its outer layer of cations.", "space_group_within_0.05_A": "P1", "its_cut_leaves_two_like_faces": true, "the_crystal": {"coordination": 6.7, "bond_A": 2.134, "bader_charge_e": 2.66, "anions": ["4 O on 3 cations at 2.09 Å, -1.31 e", "4 O on 4 cations at 2.20 Å, -1.36 e"]}, "layers_of_cations_from_the_top": {"coordination": [6.7, 6.7, 6.7, 6.7, 6.7, 6.7, 6.7, 6.6], "bond_A": [2.152, 2.142, 2.132, 2.133, 2.133, 2.131, 2.13, 2.15], "bader_charge_e": [2.64, 2.65, 2.66, 2.66, 2.66, 2.66, 2.66, 2.64]}, "spacings_between_them_A": [1.491, 2.166, 1.535, 2.153, 1.54, 2.154, 1.498], "their_changes_from_the_crystal's_percent": [-3.0, 1.1, -0.2, 0.5, 0.1, 0.5, -2.6], "each_face's_anions_and_any_foreign_ones_inside": {"top": ["1 NH2 on 2 cations at 2.26 Å, -0.63 e", "2 NH3 on 1 cation at 2.43 Å, +0.04 e", "4 O on 3 cations at 2.12 Å, -1.32 e", "1 OH on 1 cation at 2.12 Å, -0.73 e"], "bottom": ["1 NH2 on 1 cation at 2.18 Å, -0.67 e", "2 NH3 on 1 cation at 2.43 Å, +0.02 e", "4 O on 3 cations at 2.11 Å, -1.31 e", "1 OH on 2 cations at 2.20 Å, -0.71 e"]}, "cell_A": [[5.107, 0.0, 0.0], [0.842, 7.361, 0.0], [0.0, 0.0, 32.4]], "fractional_positions": {"H": "0.7460 0.8984 0.7845; 0.5805 0.4209 0.7824; 0.8402 0.2722 0.7725; 0.5426 0.2170 0.7637; 0.8547 0.7038 0.7619; 0.0364 0.8759 0.7604; 0.2024 0.0613 0.7341; 0.2403 0.6041 0.7319; 0.1331 0.4062 0.7249; 0.7854 0.0653 0.2715; 0.7641 0.4400 0.2606; 0.8904 0.7440 0.2528; 0.4976 0.3604 0.2400; 0.1420 0.8264 0.2334; 0.1142 0.2273 0.2257; 0.3613 0.0651 0.2212; 0.6099 0.5436 0.2199; 0.0596 0.6289 0.2155", "N": "0.6578 0.3231 0.7626; 0.8476 0.8410 0.7600; 0.2427 0.4979 0.7121; 0.5840 0.4773 0.2467; 0.2640 0.1547 0.2411; 0.0740 0.7064 0.2410", "O": "0.3588 0.0020 0.7480; 0.8685 0.1214 0.6998; 0.7474 0.6381 0.6938; 0.4062 0.1626 0.6719; 0.2688 0.8368 0.6708; 0.9211 0.3655 0.6415; 0.8102 0.8833 0.6383; 0.4310 0.4898 0.6335; 0.3222 0.0030 0.5923; 0.9497 0.6229 0.5883; 0.8482 0.1442 0.5830; 0.4931 0.6621 0.5569; 0.3529 0.3405 0.5550; 0.9930 0.8669 0.5288; 0.8913 0.3854 0.5248; 0.5164 0.9999 0.5188; 0.4048 0.5091 0.4786; 0.0340 0.1239 0.4743; 0.9312 0.6470 0.4692; 0.5770 0.1662 0.4430; 0.4383 0.8444 0.4406; 0.0753 0.3687 0.4152; 0.9765 0.8878 0.4107; 0.5970 0.5041 0.4048; 0.4917 0.0228 0.3638; 0.1114 0.6243 0.3614; 0.0059 0.1504 0.3555; 0.6611 0.6686 0.3266; 0.5221 0.3476 0.3250; 0.1710 0.8751 0.3074; 0.0573 0.3950 0.2986; 0.6718 0.0003 0.2883", "Hf": "0.6063 0.9163 0.6976; 0.0706 0.6281 0.6515; 0.6756 0.4201 0.5845; 0.1575 0.1291 0.5370; 0.7608 0.9233 0.4707; 0.2407 0.6320 0.4238; 0.8398 0.4225 0.3562; 0.3028 0.1414 0.3080", "Zr": "0.6241 0.3710 0.6876; 0.0844 0.0859 0.6417; 0.6843 0.8785 0.5749; 0.1646 0.5880 0.5277; 0.7676 0.3807 0.4611; 0.2514 0.0913 0.4130; 0.8493 0.8851 0.3476; 0.3120 0.5992 0.3033"}}, "run_times": ["a crystal's r²SCAN+rVV10 relaxation in VASP, with steps from PET-MAD (12 atoms): 255 s on 16 vCPUs (AMD EPYC).", "a search of the faces with the learned potential PET-MAD, 5 runs (48 to 72 atoms): 185 to 1,191 s each on 16 vCPUs (AMD EPYC, Intel Xeon).", "a film's r²SCAN+rVV10 relaxation in VASP, with steps from PET-MAD, 5 runs (48 to 72 atoms): 394 to 2,166 s each on 16 vCPUs (AMD EPYC).", "relaxations with the learned potential PET-MAD, 4 runs (48 to 72 atoms): 29 to 51 s each on 8 vCPUs (AMD EPYC, Intel Xeon).", "a film's single points in VASP, in r²SCAN+rVV10, r²SCAN, PBEsol and the LDA, with Bader's charges by critic2, 2 runs (48 to 72 atoms): 848 to 1,196 s each on 16 vCPUs (AMD EPYC).", "a film's one-shot HSE06 single point in VASP, after one in r²SCAN+rVV10, 2 runs (48 to 72 atoms): 749 to 1,144 s each on 16 vCPUs (AMD EPYC, Intel Xeon).", "a crystal's single points in VASP, in r²SCAN+rVV10, r²SCAN, PBEsol and the LDA, with Bader's charges by critic2 (12 atoms): 194 s on 8 vCPUs (Intel Xeon).", "a crystal's one-shot HSE06 single point in VASP, after one in r²SCAN+rVV10, 2 runs (12 atoms): 210 to 284 s each on 8 vCPUs (AMD EPYC).", "a crystal's single points in VASP, in r²SCAN+rVV10, r²SCAN, PBEsol and the LDA, with Bader's charges by critic2 (12 atoms): 322 s on 16 vCPUs (AMD EPYC).", "a film's HSE06 single point in VASP, after one in r²SCAN+rVV10 (48 atoms): 6,863 s on 32 vCPUs (AMD EPYC).", "a crystal's HSE06 single point in VASP, after one in r²SCAN+rVV10 (12 atoms): 754 s on 32 vCPUs (Intel Xeon).", "a molecule's r²SCAN+rVV10 relaxation in VASP, and its single points in the other functionals (4 atoms): 344 s on 16 vCPUs (Intel Xeon)."]}